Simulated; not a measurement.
{"formula": "BaAgS2", "space_group": "P4/mmm", "property": "Bader charges", "method": {"name": "r²SCAN+rVV10, with Bader's analysis of the density", "program": "our DFT code", "known_error": "In our tests on over 100 crystals, our DFT code's and VASP's mean charges of an element differed by 0.01 e in the median, and by about 0.3 e at most, in perchlorates, where our DFT code's match a calculation with all the electrons."}, "notes": ["A Bader charge is not an oxidation state: in a salt it's usually smaller, and in an alloy it also counts how the atoms share the space.", "Our own script averages the atoms' charges, and gives any maximum of the density on a bond between two like atoms of a non-metal or metalloid to those atoms.", "Electrons between the atoms, as in an electride, count as an atom's unless the density has a maximum there."], "values": {"mean_charges_e": {"Ag": 0.46, "Ba": 1.5, "S": -0.98}, "mean_basin_volumes_Å3": {"Ag": 22.4, "Ba": 25.8, "S": 27.3}}, "structure": {"cell": {"a": 4.963, "c": 4.171}, "sites": [["Ag", "1a", 0, 0, 0], ["Ba", "1d", 0.5, 0.5, 0.5], ["S", "2f", 0, 0.5, 0]], "relaxed_in": "r²SCAN+rVV10", "starting_structure": "a calculated one from the Alexandria database"}, "ground_state": {"method": "r²SCAN+rVV10", "program": "our DFT code", "energy_above_hull_meV_per_atom": 58, "magnetic_order": "none"}, "run_times": {"this_property": ["Our DFT code, r²SCAN+rVV10 single point with Bader charges (4 atoms, 2,048 k-points): 25 s on 4 vCPUs (Intel Xeon)."]}}